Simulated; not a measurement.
{"formula": "Fr2NaNiF6", "space_group": "I4/mmm", "property": "relaxed structure and formation energy", "method": {"name": "r²SCAN+U (U = 2.4 eV on Ni)", "program": "dft", "known_error": "On oxides and halides with a U in our tests, it missed measured formation enthalpies by 0.03 eV per atom and volumes by 1% on average."}, "notes": ["DFT took every step of the relaxation. No distortion of lower symmetry was looked for, except any that an order of spins or orbitals brings, so the crystal may be unstable against one.", "The values with spin–orbit coupling rest on a further run, with no atom moved and the spins started along c. All the others leave it out.", "The hull is built from a list of measured and predicted phases of these elements, in the same method. Most of those were relaxed by a learned potential and then loosely by DFT, which in a few left the potential's cell as it was.", "The energies of the metals with a U, and of O₂, F₂ and Cl₂, each have a shift that is fitted to measured formation enthalpies.", "In our tests on fluorides of Cr and Co, the method favoured the metal's higher valence by about 0.2 eV per metal atom, which bears on the energy above the hull.", "A label such as F1 counts that element's sites, in the structure's order.", "The formation energy is relative to bcc Fr (a calculated form, as the solid has never been made), bcc Na, Ni's fitted energy and F₂'s fitted energy.", "Nearly all the compounds of Fr from which the hull is built are copies of like elements' compounds, so a missing competing phase is likelier than usual.", "Francium has no stable isotope, so this crystal is radioactive.", "In our tests on five chlorides and bromides, the gap in r²SCAN with a U was up to 1.5 eV too narrow. We have tested no fluoride, whose gap may be several eV too narrow.", "With spin–orbit coupling a gap in r²SCAN+U is usually too narrow, so it needn't be nearer the real one than the gap without.", "r²SCAN+U can choose the wrong magnetic order, or give one to a crystal that really has none.", "With a U, an order of the d orbitals can distort a crystal far more than it really does."], "caution": "Some of these results are doubtful; see the notes after them.", "values": {"formation_energy_eV_per_atom": -2.584, "energy_above_hull_meV_per_atom": 21, "band_gap_eV": 1.27, "gap_is_direct": false, "least_direct_gap_eV": 1.33, "density_g_per_cm3": 6.22, "volume_Å3_per_atom": 17.13, "magnetic_order": "ferromagnetic", "kind_of_order_is_decided_in_this_method": false, "net_moment_μB_per_formula_unit": 1.0, "formation_energy_with_spin_orbit_eV_per_atom": -2.585, "band_gap_with_spin_orbit_eV": 1.16, "dimensions_of_bonding": 3, "is_polar": false, "nearest_neighbours_Å": {"Ni–F": 1.83, "Na–F": 2.31, "Fr–F": 3.13}, "neighbours": {"Fr": "12 F at 3.13 Å [distorted FrF₁₂ cuboctahedron]", "Na": "6 F (2 at 2.31 and 4 at 2.59 Å, the nearest two 180° apart) [NaF₆ octahedron, uneven bonds]", "Ni": "6 F (4 at 1.83 and 2 at 2.06 Å) [NiF₆ octahedron, uneven bonds]", "F1": "1 Ni at 2.06 Å, 1 Na at 2.31 Å and 4 Fr at 3.13 Å", "F2": "1 Ni at 1.83 Å, 1 Na at 2.59 Å and 4 Fr at 3.13 Å"}, "shortest_distances_of_other_pairs_Å": {"Fr–Na": 3.82, "Fr–Ni": 3.82}, "lowest_mixture_of_other_formulas": [{"formula": "Fr2NiF5", "space_group": "P4/mmm", "share_of_atoms": 0.8, "formation_energy_eV_per_atom": -2.516, "structure_is_by_analogy": true}, {"formula": "NaF", "space_group": "Fm-3m", "share_of_atoms": 0.2, "formation_energy_eV_per_atom": -2.962, "structure_is_from": "the Materials Project"}], "energy_above_that_mixture_meV_per_atom": 21}, "structure": {"cell": {"a": 6.263, "c": 8.736}, "sites": [["Fr", "4d", 0, 0.5, 0.25], ["Na", "2a", 0, 0, 0], ["Ni", "2b", 0, 0, 0.5], ["F", "4e", 0, 0, 0.2647], ["F", "8h", 0.2929, 0.2929, 0]], "relaxed_in": "r²SCAN+U (U = 2.4 eV on Ni)", "before_relaxation": {"source": "a guess, made by putting other elements into another crystal's structure, with its cell estimated from like compounds, by learned potentials and a fit to DFT's volumes", "space_group": "Fm-3m", "cell": {"a": 8.757}, "sites": [["Fr", "8c", 0.25, 0.25, 0.25], ["Na", "4a", 0, 0, 0], ["Ni", "4b", 0.5, 0.5, 0.5], ["F", "24e", 0.2797, 0, 0]]}}, "notes_on_the_results": {"notes": ["The lowest orders that were compared lie within 1 meV per magnetic atom of each other, so in this method the crystal would order only below about 10 K, if at all, unless other pairs of spins couple more strongly.", "The crystal's relaxation began in space group Fm-3m with 10 atoms in the primitive cell, and didn't keep that symmetry.", "Through its 6 F, Na shares corners with 6 Ni. Through its 6 F, Ni shares corners with 6 Na. That count leaves out Fr.", "No other structure of this formula was found to lie lower.", "The magnetic order is undecided, since the lowest states are too close to rank with confidence.", "The gap depends on the order: in r²SCAN+U and on the same k-points, another state, with opposed spins and no net moment, has a gap that is 0.08 eV wider.", "Occupations of the d shells' natural orbitals, out of 1 for each spin, with U = 2.4 eV on Ni: Ni, majority 1.00 × 3, 0.99, 0.47 and minority 1.00 × 3, 0.30, 0.20.", "The electrons with a U may settle in several states, and this is the lowest that a search found in this cell. The orbitals with a U have less symmetry than the starting structure, and the atoms were free to follow.", "The band gap is indirect, from Γ to the zone-boundary point k = (0.5, 0.5, 0.5). Both edges of the gap belong to the majority spin. The least direct gap within one spin lies at the zone-boundary point k = (0.5, 0.5, 0.5). Here k is in the reciprocal axes of the conventional cell."]}, "run_times": {"relaxation_and_ground_state": ["r²SCAN+U single point, 21 runs: from 9 s (10 atoms, 75 k-points, light settings) to 70 s (20 atoms, 32 k-points, spin-polarised, light settings) on 4 vCPUs (Intel Xeon), summing to 10 min.", "r²SCAN+U search for the lowest filling of the orbitals, 5 runs (10 atoms, 16 k-points, spin-polarised, light settings): 8 s to 3.5 min each on 4 vCPUs (Intel Xeon), summing to 6.3 min.", "r²SCAN+U relaxation, 2 runs (10 atoms, 4×4×4 k-mesh, spin-polarised): 63 s (4 steps) and 66 s (5 steps) on 4 vCPUs (Intel Xeon).", "r²SCAN+U relaxation, 4 runs (spin-polarised): from 22 s (10 atoms, 6×6×6 k-mesh, 2 steps) to 2.7 min (10 atoms, 5×5×5 k-mesh, 13 steps) on 16 vCPUs, summing to 5.2 min.", "r²SCAN+U single point with band energies (10 atoms, 6×6×6 k-mesh, bands at 60 k-points, spin-polarised): 19 s on 16 vCPUs (Intel Xeon).", "r²SCAN+U single point with band energies, 3 runs (10 atoms, spin-polarised): from 33 s (75 k-points, bands at 15 k-points) to 48 s (6×6×6 k-mesh, bands at 17 k-points) on 4 vCPUs (Intel Xeon), summing to 2.0 min.", "r²SCAN+U+SOC single point with band energies, 2 runs (10 atoms, 75 k-points): 55 s (bands at 15 k-points) and 72 s (with a search for the band edges over many further k-points) on 16 vCPUs.", "Together these used 3.4 vCPU-hours."]}}